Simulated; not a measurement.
{"formula": "FrEuO2", "space_group": "P6_3/mmc", "property": "magnetic ordering temperature, exchange couplings and magnons", "method": {"name": "r²SCAN+U (U = 5.4 eV on Eu) linear response, with a classical Monte Carlo", "program": "The DFT code and UppASD 6.0.2", "known_error": "Our tests had too few crystals with such spins to give its error."}, "notes": ["These values belong to the calculated collinear order, which may well not be the real one, and another order would have others.", "The spins are turned slightly, with all the electrons free to relax, and the energy is mapped on E = −Σ J e·e over pairs of unit vectors, so a positive J favours parallel spins.", "The response is on a k-mesh of 784 points, with 92 empty bands and a smearing of 0.1 eV.", "The Curie–Weiss temperature is much rougher than an ordering temperature, and can have the wrong sign where couplings compete.", "With the same couplings, quantum spins S would have mean-field and Curie–Weiss temperatures (S + 1)/S times as large as these classical ones.", "The model leaves out the spins' dipolar energy, which matters where they order at a few kelvin.", "With a U the couplings and magnons may still be too strong. Classical spins order too low, which can hide that in the temperature.", "The values leave out spin–orbit coupling.", "The remaining notes are on the crystal's structure and ground state.", "Nearly all the compounds of Fr from which the hull is built are copies of like elements' compounds, so a missing competing phase is likelier than usual.", "r²SCAN puts Eu's filled 4f levels too high, which narrows the gap of a compound of divalent Eu or closes it, and its volume can be 5% too small. It also binds trivalent Eu too weakly, by about 0.6 eV for each Eu atom beyond its usual error, in our test against measurement.", "Beside the open 4f shell of trivalent Ce, Eu or Yb, the gap in r²SCAN usually opens at the 4f levels, and was 4 to 8 times too narrow in our tests on five oxides.", "r²SCAN can choose the wrong magnetic order, or give one to a crystal that really has none."], "caution": "Some of these results are doubtful; see the notes after them.", "structure": {"cell": {"a": 3.665, "c": 13.828}, "sites": [["Fr", "2c", "1/3", "2/3", 0.25], ["Eu", "2a", 0, 0, 0], ["O", "4f", "1/3", "2/3", 0.5806]], "relaxed_in": "r²SCAN", "starting_structure": "a guess, made by putting other elements into another crystal's structure, with its cell estimated from like compounds, by learned potentials and a fit to DFT's volumes"}, "values": {"curie_temperature_K": null}, "ground_state": {"method": "r²SCAN", "program": "dft", "energy_above_hull_meV_per_atom": 0, "magnetic_order": "ferromagnetic", "kind_of_order_is_decided_in_this_method": false}, "notes_on_the_results": {"notes": ["None of the figures below is given as a value, since its Eu has the moment of the trivalent ion, whose real orbital moment cancels its spin, so that the real crystal may lack the model's spins on Eu.", "In this calculation it is an insulator. Its spins are Eu 5.99 μB, with what they induce around them.", "The chief couplings in meV, each with the first atom's number of such neighbours: Eu–Eu −0.30 (6 at 3.67 Å).", "All of one atom's couplings add up to: Eu −1.82 meV. The model fades them out between 7 and 14 Å, and each sum is of the faded ones, though the chief couplings are given whole.", "Cooled in UppASD, the model ends in a spiral with a period of about 5.5 Å, 1.3 meV per spin below this order. In that state the Eu–Eu pairs at 3.67 Å that are parallel in this order have a mean cosine of −0.50, and the Eu–Eu pairs at 7.33 Å that are parallel in this order have a mean cosine of −0.50.", "In a classical Monte Carlo (UppASD) the cooled state orders at 1.1 K, against 3.4 K in mean field. That state isn't the collinear order that was calculated. Couplings from small turns may not hold so far from the calculated order, so they suggest only that turning some spins would lower it. The Curie–Weiss temperature is −7.0 K for these classical spins.", "In our tests this response put near neighbours' couplings up to about 4 meV too far in favour of the order that it started from. With couplings as weak as these, that can decide whether the order is stable, and raise its temperature and its magnons' energies and speeds.", "The remaining notes are on the crystal's structure and ground state.", "Its Eu has a moment of about 6 μB, which marks it as trivalent, or nearly so. The real trivalent ion has no moment in its ground state, since its orbital moment, which is left out here, cancels its spin. r²SCAN also puts its one empty majority-spin 4f level at or just above the Fermi level, which closes any real gap or makes it far too narrow.", "The magnetic order is undecided, since the lowest states are too close to rank with confidence."]}, "run_times": {"this_property": ["r²SCAN+U single point (8 atoms, 128 k-points, spin-polarised, light settings): 58 s on 4 vCPUs (Intel Xeon).", "r²SCAN+U single point with exchange couplings (8 atoms, 784 k-points, spin-polarised): 12 min on 16 vCPUs (Intel Xeon).", "UppASD, classical Heisenberg Monte Carlo temperature scan with the model's ground state (2 spins and 130 couplings per cell, supercells of some thousands of spins): 49 s on 16 vCPUs (AMD EPYC).", "Together these used 3.6 vCPU-hours."]}}